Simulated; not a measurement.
{"series": "A vacancy of Ti, in a stack of monoclinic HfO₂(010) between TiN(001) electrodes with 7.5 more O per nm², by its depth", "what_changes": "its depth", "about": "These values are gathered from the members' own records, and the series may have further members that aren't given here. A pair of members is compared in the methods that have both. The methods disagree on it if two put it in opposite orders, each by more than any stated margin, and it's otherwise too close to tell if one is within that margin. Signs are counted likewise. A percentage is null where the mean size is within the margin. Agreement between methods doesn't show that they're right.", "quantities": [{"quantity": "the formation energy at the electrode's Fermi level, with atoms from their elements, in eV", "methods_and_checks": ["Plane-wave PAW DFT, with waves that fade out about a cutoff of 510 eV and end at 561, a shifted 2×2×1 k-mesh and 0.2 eV of Gaussian smearing, extrapolated to none. The meta-GGA r²SCAN relaxed all the atoms, and so did the screened hybrid HSE06 for a defect that was put over 3.5 Å into the oxide. The other values, with the meta-GGA LAK's and the GGA PBEsol's, are single points on r²SCAN's structures. Each functional's last run had a search for lower electronic states, and a free spin unless a note says otherwise. A hybrid gives the oxide the widest gap of these, and is the least suited to the metal. Against 10 measured barriers for electrons, in stacks with stoichiometric interfaces, HSE06 was 1.34 eV off on average (42% of their size), mostly too low. That failed our check, as it did no better between like cases than predicting no change. Against 8 measured barriers for electrons, in stacks with oxidised interfaces, HSE06 was 0.80 eV off on average (25% of their size), mostly too low. That failed our check, as it did no better between like cases than predicting no change. A defect's shift of the barrier had the measured sign in 9 of 9 cases in HSE06, as a median over sites, though 7 of those medians were under 0.1 eV. No formation energy or size of a shift was checked. The cell is neutral, so any charge on the defect comes from the electrodes, whose Fermi level sets it. Every value is for this cell's 9.4 × 10¹³ defects per cm², with no correction to a lone defect. Inside the oxide that density favours smaller charges, lowers a positive defect's levels and raises a negative one's. No value has vibrations or temperature."], "members": [{"member": "4.4 Å inside the electrode from interface 1, where Ti67 had six N", "note": "In HSE06 the spins of far atoms differ from the clean stack's, which adds noise to that energy.", "HSE06": 3.56, "LAK": 3.04, "r²SCAN": 3.8, "PBEsol": 4.33}, {"member": "in the electrode's outer plane at interface 1, where Ti104 had five N and one O", "note": "In r²SCAN Ti105 has left its site, in the electrode's outer plane at interface 1, for a place 1.8 Å away and 0.8 Å from the electrode's outer plane at interface 1. So the values are of the defect together with that rearrangement. In r²SCAN the bonding also changed over 5 Å from the defect (Ti118–O293), which is particular to this model, and the bands' shifts include that dipole. The barrier's shift is this form's, and not the defect's in general. In r²SCAN another form, in which no atom has left its site, is 0.84 eV higher, and at this cell's density shifts it by +0.14 eV instead of −0.11. In HSE06 the spins of far atoms differ from the clean stack's, which adds noise to that energy.", "HSE06": 4.07, "LAK": 3.7, "r²SCAN": 4.46, "PBEsol": 5.09}], "agreement": {"margin": 0.05, "all methods": {"on_each_member's_sign": {"agree": 2, "disagree": 0}, "on_each_pair's_order": {"agree": 1, "disagree": 0}}, "LAK against HSE06": {"on_each_member's_sign": {"agree": 2, "disagree": 0}, "on_each_pair's_order": {"agree": 1, "disagree": 0}, "mean_difference": -0.445, "mean_absolute_difference_as_percent_of_the_mean_size": 11.7, "mean_absolute_difference_in_changes_between_members_as_percent_of_their_mean_size": 29.4}, "r²SCAN against HSE06": {"on_each_member's_sign": {"agree": 2, "disagree": 0}, "on_each_pair's_order": {"agree": 1, "disagree": 0}, "mean_difference": 0.315, "mean_absolute_difference_as_percent_of_the_mean_size": 8.3, "mean_absolute_difference_in_changes_between_members_as_percent_of_their_mean_size": 29.4}, "PBEsol against HSE06": {"on_each_member's_sign": {"agree": 2, "disagree": 0}, "on_each_pair's_order": {"agree": 1, "disagree": 0}, "mean_difference": 0.895, "mean_absolute_difference_as_percent_of_the_mean_size": 23.5, "mean_absolute_difference_in_changes_between_members_as_percent_of_their_mean_size": 49.0}}}, {"quantity": "the shift of the electron barrier at the nearer interface, in eV", "methods_and_checks": ["Plane-wave PAW DFT, with waves that fade out about a cutoff of 510 eV and end at 561, a shifted 2×2×1 k-mesh and 0.2 eV of Gaussian smearing, extrapolated to none. The meta-GGA r²SCAN relaxed all the atoms, and so did the screened hybrid HSE06 for a defect that was put over 3.5 Å into the oxide. The other values, with the meta-GGA LAK's and the GGA PBEsol's, are single points on r²SCAN's structures. Each functional's last run had a search for lower electronic states, and a free spin unless a note says otherwise. A hybrid gives the oxide the widest gap of these, and is the least suited to the metal. Against 10 measured barriers for electrons, in stacks with stoichiometric interfaces, HSE06 was 1.34 eV off on average (42% of their size), mostly too low. That failed our check, as it did no better between like cases than predicting no change. Against 8 measured barriers for electrons, in stacks with oxidised interfaces, HSE06 was 0.80 eV off on average (25% of their size), mostly too low. That failed our check, as it did no better between like cases than predicting no change. A defect's shift of the barrier had the measured sign in 9 of 9 cases in HSE06, as a median over sites, though 7 of those medians were under 0.1 eV. No formation energy or size of a shift was checked. The cell is neutral, so any charge on the defect comes from the electrodes, whose Fermi level sets it. Every value is for this cell's 9.4 × 10¹³ defects per cm², with no correction to a lone defect. Inside the oxide that density favours smaller charges, lowers a positive defect's levels and raises a negative one's. No value has vibrations or temperature."], "members": [{"member": "4.4 Å inside the electrode from interface 1, where Ti67 had six N", "note": "In HSE06 the spins of far atoms differ from the clean stack's, which adds noise to that energy.", "HSE06": 0.03, "LAK": 0.03, "r²SCAN": 0.03, "PBEsol": 0.03}, {"member": "in the electrode's outer plane at interface 1, where Ti104 had five N and one O", "note": "In r²SCAN Ti105 has left its site, in the electrode's outer plane at interface 1, for a place 1.8 Å away and 0.8 Å from the electrode's outer plane at interface 1. So the values are of the defect together with that rearrangement. In r²SCAN the bonding also changed over 5 Å from the defect (Ti118–O293), which is particular to this model, and the bands' shifts include that dipole. The barrier's shift is this form's, and not the defect's in general. In r²SCAN another form, in which no atom has left its site, is 0.84 eV higher, and at this cell's density shifts it by +0.14 eV instead of −0.11. In HSE06 the spins of far atoms differ from the clean stack's, which adds noise to that energy.", "HSE06": -0.15, "LAK": -0.12, "r²SCAN": -0.11, "PBEsol": -0.09}], "agreement": {"margin": 0.02, "all methods": {"on_each_member's_sign": {"agree": 2, "disagree": 0}, "on_each_pair's_order": {"agree": 1, "disagree": 0}}, "LAK against HSE06": {"on_each_member's_sign": {"agree": 2, "disagree": 0}, "on_each_pair's_order": {"agree": 1, "disagree": 0}, "mean_difference": 0.015, "mean_absolute_difference_as_percent_of_the_mean_size": 16.7, "mean_absolute_difference_in_changes_between_members_as_percent_of_their_mean_size": 16.7}, "r²SCAN against HSE06": {"on_each_member's_sign": {"agree": 2, "disagree": 0}, "on_each_pair's_order": {"agree": 1, "disagree": 0}, "mean_difference": 0.02, "mean_absolute_difference_as_percent_of_the_mean_size": 22.2, "mean_absolute_difference_in_changes_between_members_as_percent_of_their_mean_size": 22.2}, "PBEsol against HSE06": {"on_each_member's_sign": {"agree": 2, "disagree": 0}, "on_each_pair's_order": {"agree": 1, "disagree": 0}, "mean_difference": 0.03, "mean_absolute_difference_as_percent_of_the_mean_size": 33.3, "mean_absolute_difference_in_changes_between_members_as_percent_of_their_mean_size": 33.3}}}]}